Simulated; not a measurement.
{"formula": "Ag2BeGeSe4", "space_group": "I-4", "property": "point defect", "of": {"defect": "Sb on Ge's site"}, "method": {"name": "HSE06 supercell at one k-point, with the atoms held where r²SCAN left them after a search in PBEsol, and corrected for its size", "program": "VASP 6.6.1, with our DFT code for the band gap and the permittivities, our DFT code for the step to the valence-band top, and pydefect 0.10.1 for the correction", "known_error": "Twenty donors' levels were 0.13 eV from measured ones on average, but the eight deeper than 0.1 eV were 0.3 off and the worst 1.2. Any check of this hybrid's levels against measurement, here or in the notes, used r²SCAN's step from the supercell's highest filled level to the valence-band top. None was repeated with the hybrid's own step, which is used here. That step is calculated in our DFT code, and is taken to be the same in VASP."}, "notes": ["Charges from +1 to −1 were calculated, in a supercell of 48 atoms whose images lie 10.7 Å apart. There, at one mean-value k-point, away from Γ, VASP relaxed nine defect structures with PBEsol, and then, with r²SCAN, the best at each charge that the defect held. A relaxation stops, often at its first step in the second functional, once it is predicted to gain under 4 meV more in the first or 8 meV in the second, and that gain is counted. One that runs out of steps may have up to 50 meV left. The size correction (after Kumagai and Oba) uses a static permittivity of 10.4 to 10.8 by axis.", "Only the nearest neighbours are listed, so longer bonds may be left out.", "The remaining notes are on the crystal's structure and ground state.", "r²SCAN puts Cu's and Ag's filled d levels too high, so such a compound's gap is typically 0.6 to 1.1 eV too narrow, and can close."], "structure": {"cell": {"a": 5.937, "c": 10.444}, "sites": [["Ag", "2a", 0, 0, 0], ["Ag", "2c", 0, 0.5, 0.25], ["Be", "2b", 0, 0, 0.5], ["Ge", "2d", 0, 0.5, 0.75], ["Se", "8g", 0.2022, 0.2414, 0.6183]], "relaxed_in": "r²SCAN", "starting_structure": "a calculated one from the Alexandria database"}, "values": {"host_band_gap_eV": 1.69, "stable_charges": [1, 0, -1], "transition_levels": [{"charges": "+1/0", "above_valence_band_eV": 1.04, "below_conduction_band_eV": 0.65}, {"charges": "0/-1", "above_valence_band_eV": 1.36, "below_conduction_band_eV": 0.34}]}, "ground_state": {"method": "r²SCAN", "program": "our DFT code", "energy_above_hull_meV_per_atom": 8, "magnetic_order": "none"}, "notes_on_the_results": {"notes": ["VASP then ran HSE06 on three of the defect's structures and on the perfect cell, with the atoms held. Those are the states that were stable in r²SCAN or might become so, and the hybrid hasn't tested any other charge. The valence-band top is the perfect cell's highest level, moved by HSE06's own step from its k-point to the true top, and the gap of 1.7 eV is HSE06's by our DFT code. The step from the perfect cell's highest filled level to the valence-band top is 0.22 eV, by two HSE06 runs in our DFT code on r²SCAN's structures: the perfect supercell at its one k-point, and the crystal's own cell on a k-mesh. Having only one k-point shifts that level, usually downwards through the exact exchange, and counting the step from it cancels that error.", "As the Fermi level rises through the gap, the defect's charge goes from +1 to 0, then −1. (+1/0) lies 1.04 eV above the valence-band top and 0.65 eV below the conduction-band bottom. (0/−1) lies 1.36 eV above the valence-band top and 0.34 eV below the conduction-band bottom.", "Counting from the valence-band top, the study from r²SCAN's energies, in the same gap, has (+1/0) at 0.93 eV; (0/−1) at 1.25 eV.", "At a charge of +1, it has 4 Se at 2.55 Å, where Ge had 4 Se at 2.39 Å. At a charge of 0, with one unpaired electron and 80% of the atoms' spin on four Se and one Sb, it has 4 Se at 2.66 Å, where Ge had 4 Se at 2.39 Å. At a charge of −1, it has 4 Se at 2.70 to 2.77 Å, where Ge had 4 Se at 2.39 Å, and lies 0.6 Å off the site, and one Se atom has moved 0.8 Å away from the defect's site."]}, "run_times": {"this_property": ["Our DFT code, r²SCAN single point (8 atoms, 4×4×4 k-mesh): 5 s on 4 vCPUs (AMD EPYC 9R45).", "Our DFT code, HSE06 single point with band energies (8 atoms, 75 k-points, bands at 3 k-points): 54 s on 16 vCPUs (AMD EPYC).", "Our DFT code, r²SCAN single point with band energies (8 atoms, 5×5×5 k-mesh, bands at 4 k-points): 14 s on 4 vCPUs (AMD EPYC).", "Our DFT code, r²SCAN DFPT Γ-point phonons, permittivity and Born charges with their ground state (8 atoms, 128 k-points, 432-point k-mesh for the density and further k-points of its own for the field's response): 1.7 min on 16 vCPUs (Intel Xeon).", "pydefect, finite-size charge corrections, 14 runs: 2 to 3 s each on 4 vCPUs (AMD EPYC), summing to 30 s.", "Our DFT code, HSE06 single point of the perfect supercell for the step to the valence-band top (48 atoms, 1 k-point): 12 s on 16 vCPUs (Intel Xeon).", "Our DFT code, HSE06 single point with band edges for the step to the valence-band top (8 atoms, 125 k-points): 14 s on 16 vCPUs (Intel Xeon).", "Its runs, timed or not, include those on the perfect crystal, and the semilocal search for the defect's structures."]}}